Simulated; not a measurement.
{"formula": "SiP", "space_group": "C2/m", "property": "relaxed structure and formation energy", "method": {"name": "r²SCAN+rVV10", "program": "dft", "known_error": "On layered crystals in our tests, it missed measured formation enthalpies by 0.08 eV per atom and volumes by 1.9% on average. Its competing phases and elements may have used any of our builds. Put on one zero, their energies agreed within 0.13 meV per atom in nine of ten, but about one magnetic run in fifty ended in another state."}, "notes": ["The hull is built from a list of measured and predicted phases of these elements, in the same method. Most of those were relaxed by a learned potential and then loosely by DFT, which in a few left the potential's cell as it was.", "A label such as Si1 counts that element's sites, in the structure's order.", "The formation energy is relative to diamond Si and black P (measured enthalpies usually start from red P or else from white P, which lies higher).", "The gap in r²SCAN+rVV10 is typically 20 to 30% too narrow, by our tests."], "values": {"formation_energy_eV_per_atom": -0.171, "energy_above_hull_meV_per_atom": 0, "cohesive_energy_eV_per_atom": 4.35, "band_gap_eV": 1.18, "gap_is_direct": false, "least_direct_gap_eV": 1.31, "density_g_per_cm3": 2.37, "volume_Å3_per_atom": 20.72, "magnetic_order": "none", "dimensions_of_bonding": 2, "is_polar": false, "nearest_neighbours_Å": {"Si–P": 2.26}, "neighbours": {"Si1": "3 P (2 at 2.28 and 1 at 2.30 Å) and 1 Si at 2.35 Å [SiP₃, with angles of 101 and 115°]", "Si2": "3 P at 2.26 Å and 1 Si at 2.34 Å [SiP₃, with angles of 102 and 109°]", "Si3": "3 P (1 at 2.26 and 2 at 2.27 Å) and 1 Si at 2.34 Å [SiP₃, with angles of 102 and 109°]", "P1": "3 Si (2 at 2.27 and 1 at 2.30 Å)", "P2": "3 Si (1 at 2.26 and 2 at 2.28 Å)", "P3": "3 Si at 2.26 Å"}, "lowest_mixture_of_other_formulas": [{"formula": "Si3P4", "space_group": "P-43m", "share_of_atoms": 0.875, "formation_energy_eV_per_atom": -0.148, "structure_is_from": "Alexandria"}, {"formula": "Si", "share_of_atoms": 0.125}], "energy_above_that_mixture_meV_per_atom": -42}, "measured": ["Measured on SiP (Cmc21): band gap 1.71 eV.", "Measured on SiP (Cmc21): density 2.4 g/cm³ (powder).", "Measured on SiP (Cmc21): formation enthalpy -61.9 kJ/mol (298 K).", "Measured on SiP (Cmc21): formation enthalpy -62 kJ/mol (298 K, relative to white phosphorus).", "Measured on SiP (Cmc21): volume 20.64 Å³/atom (293 K, diffraction)."], "structure": {"cell": {"a": 15.849, "b": 3.522, "c": 9.349, "beta": 107.69}, "sites": [["Si", "4i", 0.0686, 0, 0.0941], ["Si", "4i", 0.2597, 0, 0.7058], ["Si", "4i", 0.3676, 0, 0.5818], ["P", "4i", 0.0426, 0, 0.3226], ["P", "4i", 0.3501, 0, 0.9457], ["P", "4i", 0.3342, 0, 0.329]], "relaxed_in": "r²SCAN+rVV10", "before_relaxation": {"source": "a guess, made by putting other elements into a known structure and scaling its cell", "space_group": "C2/m", "cell": {"a": 15.292, "b": 3.657, "c": 9.252, "beta": 101.24}, "sites": [["Si", "4i", 0.07, 0, 0.0934], ["Si", "4i", 0.2522, 0, 0.7139], ["Si", "4i", 0.3729, 0, 0.5724], ["P", "4i", 0.0348, 0, 0.3349], ["P", "4i", 0.3404, 0, 0.953], ["P", "4i", 0.3472, 0, 0.3126]]}}, "notes_on_the_results": {"notes": ["DFT reaches this structure both by itself and after a learned potential has taken the relaxation's first steps. No distortion of lower symmetry was looked for, except any that an order of spins or orbitals brings, so the crystal may be unstable against one.", "Through its 3 P, each Si shares corners with 6 Si (Si–P–Si 93 to 102°).", "The strongest bonds, judged by their lengths, form layers, and the shortest contact between those is P–P at 3.67 Å.", "Another structure of this formula, a measured one (COD 7229436) in space group Cmc2_1, lies 1 meV per atom below the crystal, which counts as a tie, and has nearly the same volume.", "No moments survive from a start with parallel spins.", "The band gap is indirect, from a point near k = (1, 0.07, 0) to a point near k = (0.18, 0.36, 0.47). The least direct gap lies at the zone-boundary point k = (1, 0, 0). Here k is in the reciprocal axes of the conventional cell."]}, "run_times": {"relaxation_and_ground_state": ["The learned potential PET-MAD, first guess at the structure, which DFT may not use (12 atoms): 14 s on 4 vCPUs (AMD EPYC).", "r²SCAN+rVV10 single point, 2 runs (12 atoms, 60 k-points, spin-polarised): 6 to 7 s each on 16 vCPUs (AMD EPYC).", "r²SCAN+rVV10 relaxation, 4 runs (12 atoms): from 5 s (60 k-points, 7 steps) to 9 s (180 k-points, 3 steps) on 16 vCPUs (AMD EPYC), summing to 31 s.", "r²SCAN+rVV10 single point with band energies, 2 runs (12 atoms, 60 k-points): 7 s (bands at 55 k-points) and 8 s (bands at 100 k-points) on 16 vCPUs (AMD EPYC).", "r²SCAN+rVV10 single point with band energies (12 atoms, 60 k-points, bands at 10 k-points): 10 s on 4 vCPUs (AMD EPYC).", "Together these used 17 vCPU-minutes."]}}